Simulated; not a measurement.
{"formula": "Sc2Ni2Zn3", "space_group": "C2/m", "property": "plasma frequency and Fermi velocity", "method": {"name": "r²SCAN", "program": "The DFT code and BoltzTraP2 26.3.1", "known_error": "In our tests on 28 metals, its plasma frequencies missed the measured ones by 13% in the median and were mostly too high, most of all in the magnets Fe and FeSn, at 1.7 and 2.6 times the measured."}, "notes": ["BoltzTraP2 interpolated the bands from 4016 irreducible k-points. The sums over the Fermi surface are at 300 K, without spin–orbit coupling. The plasma frequency is Drude's, unscreened. All electrons are taken to have one mean free path λ, which isn't calculated. Correlations that make electrons heavier are left out."], "caution": "The crystal's structure or ground state is in some doubt; see the notes after the results.", "values": {"plasma_frequency_eV": 4.36, "rms_fermi_velocity_1e5_m_per_s": 4.53, "resistivity_times_mean_free_path_1e-16_ohm_m2": 12.5, "lowest_plasma_frequency_eV": 2.85, "highest_plasma_frequency_eV": 5.36, "resistivity_times_mean_free_path_along_best_axis_1e-16_ohm_m2": 8.65, "resistivity_times_mean_free_path_along_worst_axis_1e-16_ohm_m2": 24.7}, "structure": {"cell": {"a": 9.09, "b": 4.027, "c": 6.027, "beta": 103.29}, "sites": [["Sc", "4i", 0.3799, 0, 0.6436], ["Ni", "4i", 0.0965, 0, 0.6654], ["Zn", "2a", 0, 0, 0], ["Zn", "4i", 0.2942, 0, 0.1236]], "relaxed_in": "r²SCAN", "starting_structure": "a calculated one from the Alexandria database"}, "ground_state": {"method": "r²SCAN", "program": "dft", "energy_above_hull_meV_per_atom": 60, "magnetic_order": "none"}, "notes_on_the_results": {"notes": ["The plasma frequency is 5.36 eV along b, 4.48 at 23° from c and 2.85 along [101], with a root mean square of 4.36. On their own k-mesh, these sums have 0.54 states per eV and atom at the Fermi level.", "The resistivity times λ is 8.65 × 10⁻¹⁶ Ω m² along b, 11.9 at 24° from c and 24.7 along [101], with a harmonic mean of 12.5.", "The remaining notes are on the crystal's structure and ground state.", "The crystal lies 60 meV per atom above another structure of this formula, one built by analogy with a form of Ca₂Ni₂Zn₃, in space group C2/m too but with its atoms arranged differently."]}, "run_times": {"this_property": ["r²SCAN single point with band energies, 8 runs (7 atoms, 480 k-points): from 7 s (bands at 216 k-points) to 41 s (bands at 2,008 k-points) on 16 vCPUs, summing to 2.6 min.", "BoltzTraP2, band interpolation and Boltzmann transport, 3 runs (7 atoms, 5 bands): from 4 s (216 irreducible k-points) to 11 s (1,403 irreducible k-points) on 4 vCPUs (AMD EPYC), summing to 20 s.", "BoltzTraP2, band interpolation and Boltzmann transport (7 atoms, 5 bands, 4,016 irreducible k-points): 38 s on 32 vCPUs (Intel Xeon).", "Together these used 63 vCPU-minutes."]}}